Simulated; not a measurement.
{"defect": "a vacancy of O", "place": "4.2 Å into the amorphous Al₂O₃ from interface 1, ZnO(11-20) under amorphous Al₂O₃", "stack": "amorphous Al₂O₃ on ZnO(11-20)", "series": ["the O vacancy in a stack of amorphous Al₂O₃ on ZnO(11-20), by its depth at interface 1, ZnO(11-20) under amorphous Al₂O₃"], "model": "The clean cell has 253 atoms and is 11.2 × 10.4 Å in the plane. It repeats 13 Å of ZnO and 12 Å of amorphous Al₂O₃, with no vacuum. The periodic stack has 13 Å of ZnO(11-20), at its own lattice, and 12 Å of amorphous Al₂O₃, with two abrupt interfaces and no hydrogen. The glass was melted and quenched between the crystal's faces, with springs to keep the crystal whole, on the learned potential NEP89, and then annealed on the learned potential PET-MAD, while a restraint kept the layers from polarising along the normal. This one was chosen from 8 that r²SCAN relaxed, by their energies, gaps, built-in fields and odd coordinations. r²SCAN aged it by keeping whichever of 210 local disturbances lowered it without ordering the glass further, and relaxed its atoms and its period. One that lowered it by 0.3 eV, at rough settings, wasn't kept. It is one model of many possible local structures. The disorder of so small a cell leaves a built-in field of about 0.7 V/nm in the film, in HSE06, which shifts its levels with depth.", "method": "Plane-wave PAW DFT in our DFT code, with waves that fade out about a cutoff of 510 eV and end at 561, the one k-point (¼, ¼, ¼) and 0.01 eV of Gaussian smearing. The meta-GGA r²SCAN and the screened hybrid HSE06 each relaxed all the atoms, at a fixed lattice. The learned potential PET-MAD, which knows no charge, relaxed 50 starts near this site and proposed 10 forms. Rough neutral single points, and then the relaxed states' orbitals, suggested which charges could be stable with the Fermi level between about -0.2 and 4.1 eV on HSE06's scale below. No charge past ±4 was tried, nor past ±2 in a cell that differs from the clean one only by an O atom or an added H. r²SCAN relaxed the likeliest forms, and some that were built by rule, with the charge +2, +1 or 0. In each charge that it held, it also relaxed any new form among the lowest two that another learned potential found from those forms and 32 or more distortions. That search had two rounds, whose starts and forms are counted together, repeats included. The second had more and other distortions, and handed up to twice as many forms to r²SCAN. HSE06 relaxed the lowest of them and further starts, with the charge +2, +1 or 0. Each charge's lowest state was then solved again, in every functional, with a free spin and a search for lower electronic states. A charge counts only if it stays at the defect. Its periodic images are removed by this study's own solution of Komsa and Pasquarello's model, with a Gaussian charge and a fitted dipole between layers of calculated permittivity, lined up at the far atoms. As a check, HSE06 relaxed each state again in a cell of twice the area, without that search. A layer's band edges are calculated apart, in the same functional on a k-mesh, and lined up by the potential at its inner atoms. They are the bulk material's, and lack a thin layer's confinement, though a monolayer's are those of the lone sheet. A crystal's have r²SCAN's shift from spin–orbit coupling, which nothing else has, and a glass's lie in the tails of its bands. No energy has vibrations or temperature.", "known_errors": "Against 10 measured levels of dangling bonds at Si and SiC under SiO₂, HSE06 was 0.58 eV off on average (28% of the gap). That failed our check, as it did no better between like cases than predicting no change. On Si its +1/0 levels were on average 0.31 eV too low (28%), and its 0/−1 levels 0.13 eV too high (12%). On SiC those of a C adatom over a second-layer C, which may not be the measured centre, were 2.01 eV too high (62%). Against 46 measured levels of main-group defects in bulk crystals, placed in the middle of such stacks' channels, HSE06 gave a value for 43, and was 0.13 eV off on average (7% of the gap). That missed our marks, but beat predicting no change between like cases. Against 24 measured levels of transition metals placed likewise, HSE06 was 0.18 eV off on average (13% of the gap). That passed our check. Against 9 measured levels in insulators, which are less surely assigned, HSE06 gave a value for 7, and was 0.54 eV off on average (8% of the insulator's calculated gap), mostly too low. That missed our marks, but beat predicting no change between like cases. Against 36 measured valence offsets at insulators, HSE06 was 0.73 eV off on average (36% of their size), mostly too low. That missed our marks, but beat predicting no change between like cases. HSE06's isotropic hyperfine couplings were a median of 22% from 9 measured ones. That missed our marks, but beat predicting no change between like cases. This stack's HSE06 barrier for holes from ZnO into amorphous Al₂O₃, as a mean over its interfaces, is 0.93 eV (85%) under the median of 2 laboratories' measurements. A 4×4 k-mesh moved r²SCAN's formation energies of seven defects by up to 0.03 eV (about 1%) in a stack on Si that is 12 Å wide, and a Si vacancy's by 0.18 eV (about 5%) in one of 11 Å. The search for forms had one round unless the method says two, and it can miss a lower one, above all in a glass. After one round, a harder search put some charge over 0.1 eV lower in r²SCAN in 18 of 70 random defects, by 0.55 eV on average (19% of those formation energies) and up to 1.3. After two, a third round did so in 8 of 50 others, by 0.47 eV on average (23% of those formation energies) and up to 1.0. A state with fewer than two unpaired electrons had our DFT code's light search for lower electronic states, and its standard one lowered none of 180 such states. In 139 defects, VASP's r²SCAN levels on the same structures differed by 0.02 eV on average (0.8% of the first layer's HSE06 gap).", "notes": ["No vacancy was annealed. An ionic glass can close up around an ionised one, so charge +2 may reach lower forms, which would raise its levels. In two bulk cells of amorphous IGZO, anneals gained 0.5 to 0.9 eV, though much of that may have been the glass's own ageing.", "The defect may have further levels in its own layer's wider gap, since a charge whose orbital lies in the bands of ZnO can't be kept on it here.", "A level within about 1 eV of an edge of amorphous Al₂O₃ may be that of a carrier which the glass traps by itself, beside the defect.", "At a level outside the gap of ZnO, one of the two charges would in time give its carrier to those bands. It stays at the defect here, since this thin cell's gap is wider or its own atoms hold it."], "conventions": "Edges, levels and orbitals count from each functional's own valence edge of ZnO, where that layer comes nearest to the defect. A formation energy has the Fermi level there, and exchanges atoms with O₂ molecules. Atoms keep their numbers in the clean stack. The near atoms' places count from the defect's centre, with z across the layers. Each is at its periodic image nearest that, so a bond may cross the cell's edge. An IAO charge is an atom's charge in our DFT code's intrinsic atomic orbitals. A distortion includes any shift of whole layers against each other, which so small a cell can exaggerate.", "the_site_in_the_clean_stack_in_HSE06": {"atoms": [{"atom": "O244", "bonds_angstrom": ["Al 1.784", "Al 1.824", "Al 1.903"], "bond_angles_degrees": [107.7, 113.7, 124.3], "iao_charge": -0.89}], "distances_between_its_neighbours_angstrom": [2.98, 3.02, 3.3]}, "band_edges_eV": {"HSE06": {"ZnO": {"valence": 0.0, "conduction": 2.52}, "amorphous Al₂O₃": {"valence": 0.0, "conduction": 5.43}}, "HISS": {"ZnO": {"valence": 0.0, "conduction": 3.44}, "amorphous Al₂O₃": {"valence": -0.09, "conduction": 6.42}}, "TASK": {"ZnO": {"valence": 0.0, "conduction": 2.21}, "amorphous Al₂O₃": {"valence": -0.21, "conduction": 5.91}}, "r²SCAN": {"ZnO": {"valence": 0.0, "conduction": 1.24}, "amorphous Al₂O₃": {"valence": -0.11, "conduction": 4.26}}, "G₀W₀ from HSE06, in the bulk crystal, on HSE06's scale, with no like correction to the defect's levels": {"known_error": "G₀W₀'s edges aren't shown to be better than the hybrids'. It has no vertex terms or vibrations, its gap of Si is 1.41 eV, or 26% over the 1.12 measured at room temperature, and a start from r²SCAN made seven crystals' gaps 6 to 15% narrower.", "ZnO": {"valence": -1.18, "conduction": 2.63}}}, "lowest held charges as the Fermi level rises through the gap of ZnO": {"HSE06": ["+2"], "HISS": ["+2"], "TASK": ["+2"], "r²SCAN": ["+2"]}, "charge_transition_levels": [{"charges": "+2/+1", "eV": {"HSE06": 5.18, "HISS": 5.86, "TASK": 4.58}, "against ZnO": {"over the conduction edge": ["HSE06", "HISS", "TASK"]}, "in_HSE06": {"both_charges_can_be_the_lowest": false, "mass_weighted_distortion_angstrom_root_u": 6.9, "note": "The two charges differ in their bonds, so the distortion and any relaxation energy include that rebonding, which may have a barrier.", "from the edges of ZnO, eV": {"over_valence": 5.18, "under_conduction": -2.66}, "from the edges of amorphous Al₂O₃, eV": {"over_valence": 5.18, "under_conduction": 0.25}, "at the fixed atoms of charge +1": {"vertical_level_eV": 1.82, "relaxation_energy_eV": 3.36}, "eV in a cell of twice the area": 5.24}}, {"charges": "+2/0", "eV": {"HSE06": 4.35, "HISS": 5.04, "TASK": 3.69, "r²SCAN": 3.42}, "against ZnO": {"over the conduction edge": ["HSE06", "HISS", "TASK", "r²SCAN"]}, "in_HSE06": {"both_charges_can_be_the_lowest": true, "mass_weighted_distortion_angstrom_root_u": 9.9, "note": "The two charges differ in their bonds, so the distortion and any relaxation energy include that rebonding, which may have a barrier.", "from the edges of ZnO, eV": {"over_valence": 4.35, "under_conduction": -1.83}, "from the edges of amorphous Al₂O₃, eV": {"over_valence": 4.35, "under_conduction": 1.09}, "eV in a cell of twice the area": 4.35}}, {"charges": "+1/0", "eV": {"HSE06": 3.52, "HISS": 4.22, "TASK": 2.79}, "against ZnO": {"over the conduction edge": ["HSE06", "HISS", "TASK"]}, "in_HSE06": {"both_charges_can_be_the_lowest": false, "note": "The two charges differ in their bonds, so the distortion and any relaxation energy include that rebonding, which may have a barrier.", "from the edges of ZnO, eV": {"over_valence": 3.52, "under_conduction": -0.99}, "from the edges of amorphous Al₂O₃, eV": {"over_valence": 3.52, "under_conduction": 1.92}, "at the fixed atoms of charge 0": {"vertical_level_eV": 1.59, "relaxation_energy_eV": 1.93}, "eV in a cell of twice the area": 3.46}}], "U = E(q+1) + E(q−1) − 2E(q), in eV, by q": {"+1": {"HSE06": -1.66, "HISS": -1.64, "TASK": -1.79}}, "charge_states": [{"charge": "+2", "formation_energy_eV": {"HSE06": -2.2, "HISS": -3.19, "r²SCAN": -0.05}, "in_HSE06": {"net_spin_moment_mu_B": 0, "atoms": [{"atom": "Al130", "bonds_angstrom": {"O251": 1.753, "O195": 1.766, "O234": 1.786, "O220": 1.802}, "bond_angles_degrees": [88.8, 93.0, 106.6, 118.6, 125.9, 126.9], "iao_charge": 1.37, "iao_charge_in_the_clean_stack": 1.35}, {"atom": "Al175", "bonds_angstrom": {"O184": 1.798, "O207": 1.819, "O218": 1.85, "O240": 1.911, "O180": 1.92}, "iao_charge": 1.28, "iao_charge_in_the_clean_stack": 1.26}, {"atom": "Al165", "bonds_angstrom": {"O118": 1.732, "O248": 1.774, "O237": 1.776, "O198": 1.793}, "bond_angles_degrees": [98.1, 101.6, 105.6, 111.9, 113.1, 123.7], "iao_charge": 1.36, "iao_charge_in_the_clean_stack": 1.31}, {"atom": "Al140", "bonds_angstrom": {"O234": 1.747, "O123": 1.749, "O243": 1.768, "O215": 1.795}, "bond_angles_degrees": [89.0, 106.4, 112.7, 114.8, 115.4, 115.6], "iao_charge": 1.37, "iao_charge_in_the_clean_stack": 1.33}, {"atom": "O220", "bonds_angstrom": {"Al132": 1.781, "Al130": 1.802, "Al145": 1.895}, "bond_angles_degrees": [110.7, 122.0, 124.7], "iao_charge": -0.89, "iao_charge_in_the_clean_stack": -0.91}, {"atom": "Al176", "bonds_angstrom": {"O241": 1.75, "O218": 1.766, "O238": 1.777, "O240": 1.858}, "bond_angles_degrees": [83.7, 97.8, 103.3, 105.0, 114.5, 150.3], "iao_charge": 1.27, "iao_charge_in_the_clean_stack": 1.25}, {"atom": "O207", "bonds_angstrom": {"Al170": 1.762, "Al175": 1.819, "Al142": 1.974}, "bond_angles_degrees": [93.1, 96.0, 154.7], "iao_charge": -0.89, "iao_charge_in_the_clean_stack": -0.88}], "distances_across_the_defect_angstrom": {"Al175–Al165": 3.83, "Al130–Al165": 4.09, "Al130–Al175": 4.23}, "new_bonds_angstrom": {"Al130–O220": 1.8, "Al156–O190": 2.15}, "broken_bonds_angstrom": {"Al140–O220": 2.52, "Al176–O207": 3.05}, "largest_move_of_a_host_atom_angstrom": {"within 5 Å": 1.09, "beyond": 0.23}, "included_correction_for_periodic_images_eV": 0.37, "near_atoms_angstrom": {"O118": [-0.14, 0.29, 1.91], "Al175": [1.09, -0.03, -1.81], "O207": [1.86, -1.1, -0.56], "Al165": [-0.26, 1.88, 1.22], "O198": [-1.27, 2.27, -0.21], "O184": [-0.18, 1.11, -2.39], "Al168": [0.94, -1.24, 2.29], "O195": [-2.05, -0.7, -1.73], "Al130": [-2.6, -1.2, -0.12], "O234": [-2.61, 0.02, 1.19], "O180": [2.35, 1.28, -1.2], "O218": [0.32, -1.57, -2.49], "O248": [1.34, 2.57, 0.88], "O251": [-1.57, -2.61, -0.24], "Al171": [-1.66, -0.42, 2.68], "Al136": [-0.4, 2.7, -1.7], "O185": [2.4, -0.13, 2.17], "Al170": [3.34, -0.13, -0.5], "Al142": [2.69, -2.77, 0.11], "O237": [-0.93, 3.07, 2.34], "O240": [2.09, -0.21, -3.44], "Al176": [1.73, -2.04, -3.45], "Al140": [-4.27, 0.57, 1.16], "O220": [-4.25, -1.8, 0.29], "O243": [-4.8, 0.49, -0.53], "O215": [-4.49, 2.35, 1.11], "O241": [3.31, -2.76, -3.57], "O238": [0.85, -2.6, -4.89], "Al145": [-5.53, -1.15, -0.94], "Al132": [-4.58, -3.19, 1.36], "O123": [-5.35, -0.22, 2.29]}}, "change of HSE06's formation energy in a cell of twice the area, eV": 0.01}, {"charge": "+1", "formation_energy_eV": {"HSE06": 2.98, "HISS": 2.68}, "in_HSE06": {"net_spin_moment_mu_B": 1, "atoms": [{"atom": "Al130", "bonds_angstrom": {"O195": 1.76, "O251": 1.769, "O234": 1.771}, "bond_angles_degrees": [90.0, 124.7, 126.7], "iao_charge": 1.13, "iao_charge_in_the_clean_stack": 1.35}, {"atom": "Al175", "bonds_angstrom": {"O207": 1.823, "O184": 1.847, "O218": 1.865, "O180": 1.964, "O240": 2.044}, "iao_charge": 1.14, "iao_charge_in_the_clean_stack": 1.26}, {"atom": "Al165", "bonds_angstrom": {"O118": 1.746, "O248": 1.774, "O237": 1.8, "O198": 1.806}, "bond_angles_degrees": [96.1, 100.0, 105.2, 107.2, 111.3, 131.7], "iao_charge": 1.31, "iao_charge_in_the_clean_stack": 1.31}, {"atom": "Al176", "bonds_angstrom": {"O241": 1.75, "O218": 1.752, "O238": 1.79, "O240": 1.826}, "bond_angles_degrees": [84.9, 96.7, 104.2, 105.3, 114.8, 149.7], "iao_charge": 1.26, "iao_charge_in_the_clean_stack": 1.25}, {"atom": "O207", "bonds_angstrom": {"Al170": 1.758, "Al175": 1.823, "Al142": 1.942}, "bond_angles_degrees": [95.0, 96.2, 159.0], "iao_charge": -0.89, "iao_charge_in_the_clean_stack": -0.88}], "distances_across_the_defect_angstrom": {"Al130–Al175": 3.13, "Al130–Al165": 3.23, "Al175–Al165": 3.65}, "broken_bonds_angstrom": {"Al176–O207": 3.01}, "largest_move_of_a_host_atom_angstrom": {"within 5 Å": 0.62, "beyond": 0.22}, "hirshfeld_spins": {"Al130": 0.32, "Al175": 0.17, "Al165": 0.07, "O118": 0.06}, "hyperfine_couplings_MHz": [{"atom": "Al130", "isotope": "Al-27", "isotropic": 527.8, "principal_values": [500.9, 501.3, 581.1]}, {"atom": "Al175", "isotope": "Al-27", "isotropic": 127.5, "principal_values": [116.7, 117.4, 148.4]}, {"atom": "O118", "isotope": "O-17", "isotropic": -40.5, "principal_values": [-57.0, -32.4, -32.1]}, {"atom": "O195", "isotope": "O-17", "isotropic": -39.6, "principal_values": [-55.3, -31.9, -31.6]}], "localised_orbitals": [{"eV": 2.55, "spin": "up", "filling": 1.0, "share_on_the_near_atoms": 0.91, "largest_shares": {"Al130": 0.32, "Al175": 0.16, "O118": 0.08, "O195": 0.06}}], "included_correction_for_periodic_images_eV": 0.07, "near_atoms_angstrom": {"Al130": [-1.62, -0.8, -0.14], "Al175": [0.99, -0.07, -1.71], "O118": [-0.08, 0.31, 2.08], "Al165": [-0.23, 1.8, 1.18], "O207": [1.89, -1.18, -0.58], "O198": [-1.26, 2.25, -0.24], "O234": [-2.47, 0.02, 1.18], "O184": [-0.15, 1.14, -2.52], "Al168": [0.98, -1.27, 2.31], "O195": [-1.99, -0.69, -1.86], "O180": [2.38, 1.23, -1.22], "O251": [-1.44, -2.56, -0.29], "O248": [1.36, 2.52, 0.85], "O218": [0.31, -1.6, -2.52], "Al136": [-0.4, 2.69, -1.73], "Al171": [-1.63, -0.42, 2.75], "O185": [2.43, -0.17, 2.19], "Al170": [3.35, -0.2, -0.53], "Al142": [2.71, -2.81, 0.09], "O237": [-0.9, 3.03, 2.3], "O240": [2.06, -0.21, -3.45], "Al176": [1.73, -2.01, -3.47], "O241": [3.31, -2.77, -3.58], "O238": [0.86, -2.6, -4.92]}}, "change of HSE06's formation energy in a cell of twice the area, eV": 0.07}, {"charge": "0", "formation_energy_eV": {"HSE06": 6.49, "HISS": 6.9, "r²SCAN": 6.8}, "in_HSE06": {"net_spin_moment_mu_B": 0, "atoms": [{"atom": "Al130", "bonds_angstrom": {"O195": 1.793, "O234": 1.801, "O251": 1.812, "Al175": 2.653}, "bond_angles_degrees": [79.5, 86.6, 99.6, 117.8, 125.1, 134.4], "iao_charge": 1.0, "iao_charge_in_the_clean_stack": 1.35}, {"atom": "Al175", "bonds_angstrom": {"O207": 1.838, "O218": 1.899, "O184": 1.949, "O180": 1.998, "Al130": 2.653}, "iao_charge": 0.96, "iao_charge_in_the_clean_stack": 1.26}, {"atom": "Al165", "bonds_angstrom": {"O118": 1.788, "O248": 1.801, "O198": 1.848, "O237": 1.891}, "bond_angles_degrees": [89.0, 94.1, 97.1, 103.1, 108.5, 147.2], "iao_charge": 1.18, "iao_charge_in_the_clean_stack": 1.31}, {"atom": "O240", "bonds_angstrom": {"Al154": 1.752, "Al176": 1.763, "Zn64": 1.957}, "bond_angles_degrees": [112.7, 116.5, 130.7], "iao_charge": -1.04, "iao_charge_in_the_clean_stack": -1.01}, {"atom": "Al176", "bonds_angstrom": {"O218": 1.749, "O240": 1.763, "O241": 1.764, "O238": 1.807}, "bond_angles_degrees": [92.0, 97.7, 103.0, 104.0, 111.2, 146.8], "iao_charge": 1.24, "iao_charge_in_the_clean_stack": 1.25}, {"atom": "O207", "bonds_angstrom": {"Al170": 1.747, "Al175": 1.838, "Al142": 1.901}, "bond_angles_degrees": [97.2, 97.6, 163.2], "iao_charge": -0.9, "iao_charge_in_the_clean_stack": -0.88}], "distances_across_the_defect_angstrom": {"Al130–Al175": 2.65, "Al130–Al165": 2.87, "Al175–Al165": 3.1}, "new_bonds_angstrom": {"Al130–Al175": 2.65}, "broken_bonds_angstrom": {"Al175–O240": 2.7, "Al176–O207": 3.02}, "largest_move_of_a_host_atom_angstrom": {"within 5 Å": 0.64, "beyond": 0.18}, "localised_orbitals": [{"eV": 2.24, "spin": "both", "filling": 1.0, "share_on_the_near_atoms": 0.92, "largest_shares": {"Al130": 0.25, "Al175": 0.22, "Al165": 0.1, "O118": 0.07}}], "included_correction_for_periodic_images_eV": 0.0, "near_atoms_angstrom": {"Al175": [0.81, -0.05, -1.36], "Al130": [-1.48, -0.67, -0.17], "Al165": [-0.24, 1.61, 1.05], "O118": [-0.05, 0.31, 2.26], "O207": [1.93, -1.24, -0.52], "O198": [-1.29, 2.35, -0.28], "O234": [-2.43, 0.03, 1.2], "O184": [-0.14, 1.17, -2.56], "O195": [-1.99, -0.68, -1.88], "Al168": [0.98, -1.32, 2.32], "O251": [-1.41, -2.48, -0.3], "O248": [1.36, 2.41, 0.8], "O218": [0.37, -1.52, -2.48], "O180": [2.39, 1.17, -1.26], "Al171": [-1.62, -0.45, 2.77], "Al136": [-0.42, 2.7, -1.77], "O185": [2.43, -0.22, 2.19], "Al170": [3.37, -0.25, -0.58], "O237": [-0.87, 2.94, 2.24], "Al142": [2.74, -2.84, 0.11], "O240": [2.17, -0.22, -3.69], "Al176": [1.76, -1.92, -3.46], "Zn64": [0.79, 0.78, -4.66], "Al154": [3.61, 0.68, -3.25], "O241": [3.31, -2.75, -3.56], "O238": [0.86, -2.56, -4.89]}}, "change of HSE06's formation energy in a cell of twice the area, eV": 0.02}], "to_add_to_HSE06's_formation_energies_eV": {"with O from amorphous Al₂O₃ that is in equilibrium with the element Al": -5.0}, "charges_tried_and_not_held": {"r²SCAN": {"+1": "an electron lay in the stack's own empty states, wholly or in part"}}, "agreement_of_the_functionals": {"formation_energies_of_one_sign": "3 of 3"}, "run_times": ["r²SCAN relaxation in our DFT code (253 atoms): 73 s on 16 vCPUs (AMD EPYC).", "search of the defect's forms with the learned potential PET-MAD, 2 runs (252 atoms): 223 to 274 s each on 16 vCPUs (Intel Xeon).", "r²SCAN single point with a search for lower states in our DFT code (253 atoms): 106 s on 16 vCPUs (AMD EPYC).", "r²SCAN rough single points on the proposed forms in our DFT code, 2 runs (252 atoms): 23 to 114 s each on 16 vCPUs (AMD EPYC).", "r²SCAN relaxation in our DFT code, 13 runs (252 to 253 atoms): 10 to 19 s each on one H100.", "relaxations with a learned potential, and not DFT, 4 runs (252 atoms): 8 to 23 s each on one shared H100.", "r²SCAN single point with a search for lower states in our DFT code, 2 runs (252 atoms): 12 to 13 s each on one H100.", "HSE06 relaxation in our DFT code (253 atoms): 286 s on 16 vCPUs (AMD EPYC).", "HSE06 single point with a search for lower states in our DFT code (253 atoms): 45 s on one H200.", "HSE06 relaxation in our DFT code, 6 runs (252 to 505 atoms): 16 to 69 s each on one H100.", "HSE06 single point with a search for lower states in our DFT code, 5 runs (252 atoms): 33 to 58 s each on one H100.", "HISS single point with a search for lower states in our DFT code, 3 runs (252 atoms): 46 to 49 s each on one H100.", "HISS single point with a search for lower states in our DFT code (253 atoms): 56 s on one H200.", "TASK single point with a search for lower states in our DFT code, 3 runs (252 atoms): 11 to 13 s each on one H100.", "TASK single point with a search for lower states in our DFT code (253 atoms): 144 s on 16 vCPUs (AMD EPYC).", "HSE06 relaxation in our DFT code (506 atoms): 1,159 s on 60 vCPUs (Intel Xeon)."]}